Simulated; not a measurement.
{"formula": "ZrSe2", "space_group": "P-3m1", "property": "point defect", "of": {"defect": "O on Se's site"}, "method": {"name": "HSE06 supercell at one k-point, with the atoms held where r²SCAN+rVV10 left them after a search in PBEsol, and corrected for its size", "program": "VASP 6.6.1, with our DFT code for the band gap and the permittivities, and pydefect 0.10.1 for the correction", "known_error": "This sort of defect wasn't checked systematically, but donors' levels deeper than 0.1 eV were 0.3 eV from measured ones on average, and anion vacancies' 0.5 eV."}, "notes": ["Charges from +2 to −2 were calculated, in a supercell of 54 atoms whose images lie 11.4 Å apart. There, at one mean-value k-point, away from Γ, VASP relaxed twelve defect structures with PBEsol, and then, with r²SCAN+rVV10, the best at each charge that the defect held. A relaxation stops, often at its first step in the second functional, once it is predicted to gain under 4 meV more in the first or 8 meV in the second, and that gain is counted. One that runs out of steps may have up to 50 meV left. The size correction (after Kumagai and Oba) uses a static permittivity of 7 to 58 by axis.", "VASP then ran HSE06 on one of the defect's structures and on the perfect cell, with the atoms held. Those are the states that were stable in r²SCAN or might become so, and the hybrid hasn't tested any other charge. The valence-band top is the perfect cell's highest level, moved by r²SCAN's step from its k-point to the true top, and the gap of 1.0 eV is HSE06's by our DFT code.", "An electron that might trap itself beside it wasn't sought. Only the nearest neighbours are listed, so longer bonds may be left out."], "caution": "The crystal's structure or ground state is in some doubt; see the notes after the results.", "values": {"host_band_gap_eV": 0.96, "stable_charges": [0], "transition_levels": []}, "structure": {"cell": {"a": 3.788, "c": 6.183}, "sites": [["Zr", "1a", 0, 0, 0], ["Se", "2d", "1/3", "2/3", 0.2537]], "relaxed_in": "r²SCAN+rVV10", "starting_structure": "a calculated one from the Materials Project"}, "ground_state": {"method": "r²SCAN+rVV10", "program": "our DFT code", "energy_above_hull_meV_per_atom": 0, "magnetic_order": "none"}, "notes_on_the_results": {"notes": ["The defect is neutral at every Fermi level, with no level found in the gap. No positive state was found to be stable in the gap. No negative state was found to be stable in the gap.", "Counting from the valence-band top, the study from r²SCAN+rVV10's energies, in the same gap, has no level in the gap.", "At a charge of 0, it has 3 Zr at 2.13 Å, where Se had 3 Zr at 2.69 Å, and lies 0.9 Å off the site.", "The remaining notes are on the crystal's structure and ground state.", "At its size, the gap in r²SCAN+rVV10 is typically 20 to 40% too narrow, by our tests, and can be under half the real one."]}, "run_times": {"this_property": ["Our DFT code, r²SCAN single point, 2 runs (3 atoms): 5 s (144 k-points) and 7 s (576 k-points) on 4 vCPUs (Intel Xeon).", "Our DFT code, r²SCAN single point with band energies, 4 runs (3 atoms): from 4 s (320 k-points, bands at 12 k-points) to 9 s (320 k-points, bands at 33 k-points) on 4 vCPUs, summing to 25 s.", "Our DFT code, HSE06 single point with band energies (3 atoms, 240 k-points, bands at 3 k-points): 26 s on 16 vCPUs (AMD EPYC).", "Our DFT code, r²SCAN DFPT Γ-point phonons, permittivity and Born charges with their ground state (3 atoms, 320 k-points, 1,352-point k-mesh for the density and further k-points of its own for the field's response): 45 s on 4 vCPUs (AMD EPYC).", "pydefect, finite-size charge corrections, 11 runs: 2 to 3 s each on 4 vCPUs, summing to 28 s.", "Its runs, timed or not, include those on the perfect crystal, and the semilocal search for the defect's structures."]}}